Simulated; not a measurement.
{"formula": "W3MoS8", "space_group": "P-6m2", "property": "Seebeck coefficient against doping and temperature", "of": {"carriers": "electrons"}, "method": {"name": "Boltzmann equation at a constant relaxation time, on HSE06's bands with spin–orbit coupling, as our own script fitted them to its levels and r²SCAN's", "program": "The DFT code and BoltzTraP2 26.3.1", "known_error": "In our tests on 16 doped crystals with gaps under 1 eV in r²SCAN, it missed 66 measured coefficients by 20 μV/K in the median, and nine in ten by under 70. Our checks add no k-points between the lines that a note describes, so a value can occasionally be off by several times what they show, above all where many bands cross near an edge, as in a supercell."}, "notes": ["Each mass is that of one parabolic band with as many electrons and the same conductivity or Seebeck coefficient.", "While one sign of carrier conducts, the coefficient depends on how the relaxation time changes with energy, and not on its length. The second set of values has scattering in proportion to the density of states, which in doped crystals missed measurements by more, nearly always falling short, and sometimes had the wrong sign.", "Doping only moves the Fermi level in the static crystal's bands, which is crude at 10²¹ per cm³. Phonon drag and polarons are left out, and whether the crystal can be so doped or so heated isn't calculated."], "caution": "Some of these results are doubtful; see the notes after them.", "values": {"net_doping_per_cm3": [1e+18, 1e+19, 1e+20, 1e+21], "seebeck_coefficient_microvolt_per_K": {"300 K": [-471, -275, -102, -51], "600 K": [-580, -384, -207, -99], "900 K": [-665, -469, -282, -136]}, "seebeck_coefficient_with_scattering_by_density_of_states_microvolt_per_K": {"300 K": [-440, -246, -68, -29], "600 K": [-512, -314, -122, -30], "900 K": [-564, -368, -176, -44]}, "seebeck_coefficient_by_axis_microvolt_per_K": {"a": {"300 K": [-470, -274, -101, -52], "600 K": [-578, -382, -204, -98], "900 K": [-662, -466, -279, -135]}, "c": {"300 K": [null, null, null, null], "600 K": [null, null, null, null], "900 K": [null, null, null, null]}}, "conductivity_over_relaxation_time_1e18_per_ohm_m_s": {"300 K": [0.045, 0.45, 4.0, 32], "600 K": [0.04, 0.39, 3.7, 30], "900 K": [0.035, 0.35, 3.4, 28]}, "conductivity_over_relaxation_time_by_axis_1e18_per_ohm_m_s": {"a": {"300 K": [0.068, 0.67, 6.0, 46], "600 K": [0.059, 0.58, 5.5, 44], "900 K": [0.051, 0.51, 4.9, 41]}, "c": {"300 K": [null, null, null, null], "600 K": [null, null, null, null], "900 K": [null, null, null, null]}}, "undoped_seebeck_coefficient_microvolt_per_K": {"600 K": -130, "900 K": -61}, "undoped_seebeck_coefficient_with_scattering_by_density_of_states_microvolt_per_K": {"600 K": 212, "900 K": 262}, "undoped_seebeck_coefficient_by_axis_microvolt_per_K": {"a": {"600 K": -185, "900 K": -96}, "c": {"600 K": null, "900 K": null}}, "undoped_conductivity_over_relaxation_time_1e18_per_ohm_m_s": {"600 K": 1.6e-05, "900 K": 0.0018}, "undoped_conductivity_over_relaxation_time_by_axis_1e18_per_ohm_m_s": {"a": {"600 K": 2.2e-05, "900 K": 0.0026}, "c": {"600 K": 2.4e-06, "900 K": null}}, "undoped_carriers_of_each_sign_per_cm3": {"600 K": 210000000000000.0, "900 K": 2.6e+16}, "fermi_level_above_the_conduction_band_bottom_eV": {"300 K": [-0.08, -0.02, 0.08, 0.27], "600 K": [-0.22, -0.1, 0.04, 0.26], "900 K": [-0.39, -0.21, -0.02, 0.23]}, "conductivity_mass_in_electron_masses": {"300 K": [0.62, 0.63, 0.7, 0.89], "600 K": [0.71, 0.71, 0.75, 0.93], "900 K": [0.81, 0.81, 0.84, 0.99]}, "seebeck_mass_in_electron_masses": {"300 K": [0.84, 0.83, 0.8, 1.7], "600 K": [0.98, 0.99, 1.1, 1.8], "900 K": [1.3, 1.3, 1.4, 1.8]}, "highest_power_factor_over_relaxation_time_1e10_W_per_m_K2_s": {"300 K": 10, "600 K": 30, "900 K": 53}, "doping_at_that_power_factor_per_cm3": {"300 K": 6e+20, "600 K": 1e+21, "900 K": 1e+21}, "seebeck_coefficient_at_that_power_factor_microvolt_per_K": {"300 K": -72, "600 K": -100, "900 K": -136}, "with_a_coefficient_of_at_least_100_microvolt_per_K": {"highest_power_factor_over_relaxation_time_1e10_W_per_m_K2_s": {"300 K": 4.6}, "doping_at_that_power_factor_per_cm3": {"300 K": 4e+19}, "seebeck_coefficient_at_that_power_factor_microvolt_per_K": {"300 K": -157}}, "gap_of_these_bands_eV": 1.29}, "structure": {"cell": {"a": 3.171, "c": 24.954}, "sites": [["W", "1a", 0, 0, 0], ["W", "2h", "1/3", "2/3", 0.2503], ["Mo", "1b", 0, 0, 0.5], ["S", "2g", 0, 0, 0.1877], ["S", "2g", 0, 0, 0.3129], ["S", "2h", "1/3", "2/3", 0.0626], ["S", "2h", "1/3", "2/3", 0.4376]], "relaxed_in": "r²SCAN+rVV10", "starting_structure": "an ordered model of a disordered alloy, made by putting other elements into a structure from the Materials Project or the Crystallography Open Database and relaxing it with the learned potential PET-OMat"}, "ground_state": {"method": "r²SCAN+rVV10", "program": "dft", "energy_above_hull_meV_per_atom": 0, "magnetic_order": "none"}, "notes_on_the_results": {"notes": ["The bands are r²SCAN's, corrected by a fit to HSE06's own levels at 36 k-points. Near the edges the fit misses a point that is left out of it by about 5 meV, on average.", "The bands have a gap of 1.29 eV, against a gap of 0.93 eV in r²SCAN with spin–orbit coupling.", "The sums count the calculated bands' states within 1.2 eV of the band edges, with BoltzTraP2's limit on the Fermi function's argument (fd._FD_XMAX) set to 60. For the second set, our script finds the mean squared velocity at each energy in bins of 0.005 meV, on up to eight randomly shifted k-meshes.", "BoltzTraP2 interpolated the bands from 189 k-points that symmetry leaves distinct, and misses further points near the edges by about 12 meV. The crystal's lattice planes lie up to 25.0 Å apart, so each k-point near a band edge was put on a line of 16 across the zone, at right angles to those planes. As a check, the sums were repeated with lines of half as many, and with a Fourier series that is smoother from one line to the next, each time with other random shifts. That changes the given tables of Seebeck coefficients and conductivities by 5% or less, with a coefficient's size taken as at least 86 μV/K and at most 500. Any that it changes by over 5%, or doesn't give, is null, as is an axis's coefficient wherever its conductivity is. So is any mass or power factor that rests on one, or itself changes by over 10%, or whose best doping isn't settled. The values along an axis are null wherever it conducts under 2% as well as the best, since the fit's errors of a few meV can exceed the bands' own dispersion along it.", "The undoped values hang on the gap, and the coefficient above all on the assumption that electrons and holes have the same relaxation time. At 600 and 900 K the two sets disagree even in its sign, so the bands alone don't settle it. At 600 and 900 K they hold only for a perfect crystal, since a real one's defects can outnumber so few carriers. At 300 K so few carriers cross the gap that they aren't given.", "The values without an axis are for grains of all orientations side by side. It can conduct under 5% as well along c as it does at best, so the coefficient there is of little use, and a few carriers of the other sign can set it.", "The highest power factor is sought among the dopings of 10¹⁷ to 10²¹ per cm³ that give the coefficient the carriers' own sign, and leave the Fermi level within 0.5 eV of the gap. At 900 K it is still rising at one of those limits. At 300 K its coefficient is under 100 μV/K in size, so the carriers' own conduction of heat would leave a poor thermoelectric.", "The remaining notes are on the crystal's structure and ground state.", "At its size, the gap in r²SCAN+rVV10 is typically 20 to 40% too narrow, by our tests, and can be under half the real one."]}, "run_times": {"this_property": ["r²SCAN single point, 2 runs (12 atoms): 8 s (49 k-points) and 18 s (288 k-points) on 4 vCPUs (AMD EPYC).", "r²SCAN single point with band energies (12 atoms, 200 k-points, bands at 91 k-points): 10 s on 16 vCPUs (AMD EPYC).", "r²SCAN single point with band energies (12 atoms, 200 k-points, bands at 13 k-points): 16 s on 4 vCPUs (AMD EPYC).", "r²SCAN+SOC single point with band energies, 5 runs (12 atoms, 162 k-points): from 15 s (bands at 6 k-points) to 73 s (bands at 75 k-points) on 16 vCPUs, summing to 3.4 min.", "Gaussian-process model of a hybrid's correction to the bands, 3 runs: 1 to 2 s each on 4 vCPUs, summing to 5 s.", "HSE06+SOC single point with band energies, 2 runs (12 atoms, 27 k-points, light settings): 2.1 min (bands at 12 k-points) and 2.5 min (bands at 18 k-points) on 16 vCPUs (AMD EPYC).", "BoltzTraP2, band interpolation and Boltzmann transport, 3 runs (12 atoms, 18 bands): from 28 s (105 irreducible k-points) to 69 s (189 irreducible k-points) on 4 vCPUs (AMD EPYC), summing to 2.7 min.", "Together these used 2.4 vCPU-hours."]}}